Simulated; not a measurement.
{"formula": "SmMgPd", "space_group": "P-62m", "property": "orbital make-up of the electronic states", "method": {"name": "r²SCAN, with Löwdin's projections of the states", "program": "our DFT code", "known_error": "In our tests on 61 crystals, our DFT code and VASP agreed within 0.05 eV on a centre and 1 point on a share nine times in ten, but another choice of orbitals often changes a share by 10 to 60% of itself, and typically moves a centre by 0.1 eV, or by 0.3 for an early metal's d and 0.7 for a metal's p."}, "notes": ["Our DFT code projects the states on free atoms' orbitals, made orthogonal by Löwdin's method, and our own script averages over energy, so counts and shares are approximate.", "A shell's centre is the mean energy of the middle 80% of its filled states, over all its element's atoms, and its marks are the means around their 10% and 90% points. Its count includes its share of the bonds, so a formally empty shell has one too.", "Energies are from the Fermi level, and states are counted down to −12 eV, or −17 for Sm 5d. A shell may have gaps between its marks, so its centre is a mean and needn't be a level. Weight in a distant band can pull a mark far out, and the centre too.", "Densities of states are of both spins, and are converged to about 5%, except beside narrow peaks and in dips. Those at the Fermi level are averaged over about 0.1 eV, so beside a steep edge they take in its tail.", "The rest of the states lies in shells that aren't named, such as most elements' outer s, or in no orbital, as between the atoms. Most metals' empty p shells aren't projected on, so their neighbours' counts and shares take in part of that weight.", "The d shell of Sm is wide enough to take in part of the neighbours' states, so its weight in the filled states and at the Fermi level can be too high.", "The remaining notes are on the crystal's structure and ground state.", "Sm is calculated as trivalent, with its 4f electrons held in the core, so their moment and levels are left out. Its PAW file is pslibrary's, regenerated with an added f projector that was set by agreement with VASP."], "structure": {"cell": {"a": 7.595, "c": 4.025}, "sites": [["Sm", "3f", 0.4153, 0, 0], ["Mg", "3g", 0.7604, 0, 0.5], ["Pd", "1a", 0, 0, 0], ["Pd", "2d", "1/3", "2/3", 0.5]], "relaxed_in": "r²SCAN", "starting_structure": "a calculated one from the Materials Project"}, "values": {"filled_shells": {"Sm 5d": {"electrons_per_atom": 2.3, "centre_eV": -2.0, "lower_mark_eV": -4.1, "upper_mark_eV": -0.2}, "Pd 4d": {"electrons_per_atom": 9.4, "centre_eV": -3.42, "lower_mark_eV": -4.0, "upper_mark_eV": -2.8}}, "states_at_the_fermi_level_per_eV_per_atom": 0.76, "mean_states_per_eV_per_atom_in_ranges_from_the_fermi_level": {"−1.5 to 0 eV": 0.46, "−0.3 to 0 eV": 0.63, "0 to 0.3 eV": 0.75, "0 to 1.5 eV": 0.7}, "shares_at_the_fermi_level_percent": {"Sm 5d": 57, "Pd 4d": 6, "the rest": 37}, "states_at_the_fermi_level_per_eV_per_atom_of_its_element": {"Sm 5d": 1.31, "Pd 4d": 0.15}}, "ground_state": {"method": "r²SCAN", "program": "our DFT code", "energy_above_hull_meV_per_atom": 0, "magnetic_order_without_4f_moments": "none"}, "notes_on_the_results": {"notes": ["Within 1.5 eV of the Fermi level the density of states, per eV and atom and averaged over about 0.1 eV, is highest (0.83) at +0.60 eV. Within 1.5 eV of the Fermi level it is lowest (0.24) at −0.85 eV."]}, "run_times": {"this_property": ["Our DFT code, r²SCAN single point with density of states (9 atoms, 324 k-points, 1,600-point k-mesh for the density of states): 23 s on 16 vCPUs (AMD EPYC)."]}}